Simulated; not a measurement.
{"formula": "Cs2KInI4", "space_group": "P2/m", "property": "band gap", "method": {"name": "HSE06, without phonons or spin–orbit coupling, but for the values that name the coupling", "program": "dft", "known_error": "In our tests on 31 oxides and halides of Zn, Cd, Ga, In, Ge, Sn or Sb, HSE06's gap was nearly always narrower than the measured one, by 0.55 eV on average."}, "notes": ["The change that spin–orbit coupling makes to the gap is from HSE06 made self-consistent with it.", "Coordinates of k are in the reciprocal axes of the conventional cell."], "values": {"band_gap_eV": 3.51, "gap_type": "indirect", "valence_top_at": "zone-boundary point k = (0, 0.5, 0.5)", "conduction_bottom_at": "zone-boundary point k = (0, 0, 0.5)", "least_direct_gap_eV": 3.66, "least_direct_gap_at": "zone-boundary point k = (0, 0, 0.5)", "band_gap_with_spin_orbit_eV": 3.44, "least_direct_gap_with_spin_orbit_eV": 3.56}, "structure": {"cell": {"a": 8.938, "b": 5.141, "c": 9, "beta": 109.16}, "sites": [["Cs", "1a", 0, 0, 0], ["Cs", "1e", 0.5, 0.5, 0], ["K", "1f", 0, 0.5, 0.5], ["In", "1g", 0.5, 0, 0.5], ["I", "2m", 0.2416, 0, 0.722], ["I", "2n", 0.2599, 0.5, 0.2783]], "relaxed_in": "r²SCAN+rVV10", "starting_structure": "a calculated one from the Alexandria database"}, "ground_state": {"method": "r²SCAN+rVV10", "program": "dft", "energy_above_hull_meV_per_atom": 49, "band_gap_eV": 3.07, "band_gap_with_spin_orbit_eV": 3.0, "magnetic_order": "none"}, "run_times": {"this_property": ["HSE06 single point with band energies, 2 runs (8 atoms): 9 s (12 k-points, bands at 2 k-points) and 16 s (18 k-points, bands at 7 k-points) on 16 vCPUs (Intel Xeon).", "HSE06+SOC single point with band energies (8 atoms, 12 k-points, bands at 2 k-points): 77 s on 16 vCPUs (Intel Xeon).", "Together these used 27 vCPU-minutes."]}}